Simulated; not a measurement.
{"formula": "Ag(BF4)3", "space_group": "R3c", "property": "band gap", "method": {"name": "HSE06, without phonons or spin–orbit coupling", "program": "dft", "known_error": "We have no test on such magnets, and in our tests on 44 magnetic insulators of 3d metals HSE06 missed the measured gap by 0.7 eV on average."}, "notes": ["Coordinates of k are in the reciprocal axes of the conventional cell.", "The remaining notes are on the crystal's structure and ground state.", "r²SCAN can choose the wrong magnetic order, or give one to a crystal that really has none."], "structure": {"cell": {"a": 7.968, "c": 23.137}, "sites": [["Ag", "6a", 0, 0, 0], ["B", "18b", 0.006, 0.2843, 0.1119], ["F", "18b", 0.0612, 0.2268, 0.4415], ["F", "18b", 0.0677, 0.5181, 0.4451], ["F", "18b", 0.0707, 0.2364, 0.0586], ["F", "18b", 0.0846, 0.2443, 0.1577]], "relaxed_in": "r²SCAN", "starting_structure": "a calculated one from the Alexandria database"}, "values": {"band_gap_eV": 1.68, "gap_type": "direct", "valence_top_at": "Γ", "conduction_bottom_at": "Γ", "least_direct_gap_eV": 1.68}, "ground_state": {"method": "r²SCAN", "program": "dft", "energy_above_hull_meV_per_atom": 55, "band_gap_eV": 0.61, "magnetic_order": "ferromagnetic"}, "notes_on_the_results": {"notes": ["Both edges belong to the minority spin.", "The conduction bands are as low at the zone-boundary point k = (0, 0.5, 1), to within 0.01 eV."]}, "run_times": {"this_property": ["HSE06 single point with band energies (32 atoms, 25 k-points, bands at 3 k-points, spin-polarised): 1.8 min on 16 vCPUs (AMD EPYC)."]}}